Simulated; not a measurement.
{"formula": "VMnCoAl", "space_group": "P4mm", "property": "magnetocrystalline anisotropy and orbital moments", "method": {"name": "r²SCAN with spin–orbit coupling, in the projected form, by second variation, summed by tetrahedra", "program": "dft", "known_error": "On 20 ferromagnetic metals in our tests, given their measured structures and orders, it had the measured easy direction for 16 and the anisotropy constant within a factor of two for 10, but another order can reverse its sign. r²SCAN has no unique form for spins that can tilt. On 60 random magnets with small cells, in the DFT code but with smearing, older PAW data and coarser k-meshes, the spin–orbit part in its multicollinear form, which we trust less, differed from the projected form's by a median of 21%, and had the other sign for 6. In the projected form, second variation came within 10% of self-consistent runs for 56 of the 58 of those that had both."}, "notes": ["In the calculated order, spins are opposed in all of the Co–Mn pairs at 2.73 Å and in none of the Co–Co pairs at 2.88 Å. The real crystal's pattern can be another.", "The anisotropy is for 0 K, and includes the dipolar energy. We haven't tested the orbital moments against measurements.", "The remaining notes are on the crystal's structure and ground state.", "r²SCAN puts the magnetic metals Cr, Fe and Co too low in energy beside many of their compounds, so one that has been made can seem unstable, most of all where that element is among its competing phases.", "r²SCAN can give a metal moments that are too large, or that the real one lacks, and can choose the wrong order."], "values": {"anisotropy_constant_MJ_per_m3": -0.019, "anisotropy_energy_meV_per_magnetic_atom": -0.0027, "easy_plane_at_right_angles_to": "c", "direction_is_clear_of_the_k_point_error": false, "orbital_moments_μB": {"spins along c": {"V": -0.003, "Mn": 0.011, "Co": 0.026}, "spins along a": {"V": -0.003, "Mn": 0.017, "Co": 0.021}}}, "structure": {"cell": {"a": 2.878, "c": 5.675}, "sites": [["V", "1a", 0, 0, 0], ["Mn", "1b", 0.5, 0.5, 0.2234], ["Co", "1b", 0.5, 0.5, 0.7426], ["Al", "1a", 0, 0, 0.4917]], "relaxed_in": "r²SCAN", "starting_structure": "a calculated one from the Alexandria database"}, "ground_state": {"method": "r²SCAN", "program": "dft", "energy_above_hull_meV_per_atom": 127, "magnetic_order": "ferrimagnetic", "kind_of_order_is_decided_in_this_method": false}, "notes_on_the_results": {"notes": ["Spin–orbit coupling is added to the collinear state by second variation. In r²SCAN the spin moments within atomic spheres are V 0.30, Mn −0.81, Co 0.82 μB. The magnetic atoms are taken to be those of Mn and Co.", "The spins come out lying in the plane at right angles to c. Along c they cost 0.0027 meV per magnetic atom more, so K = −0.019 MJ/m³, to within about 0.062 from the k-points and how they are summed. K is too near its error, so which direction is easier isn't settled.", "In meV per magnetic atom, the energy along a less that along c is made of +0.0129 from spin–orbit coupling in second variation with smearing, −0.0071 from removing the smearing and −0.0086 from the dipolar fields between the atoms (without a sample's shape). Half the change in each element's spin–orbit energy is V +0.0049, Mn +0.0071, Co +0.0008, Al +0.0000. That splits what two elements cause together equally between them, and would add up to the first part if second order were exact. The shares leave out what removing the smearing adds, so they are at best a rough guide to which element causes the anisotropy.", "Orbital moments are means over a site's atoms, projected on orthogonalised (Löwdin) atomic orbitals, in second variation, and positive where parallel to the atom's spin.", "The dipolar part is summed over the spin density of the run without spin–orbit coupling. It leaves out each atom's field on itself, taking an atom to be all the points that lie nearest to it. With touching spheres as the atoms, it would be −0.0080 meV per magnetic atom, in place of −0.0086.", "In its projected form, r²SCAN sees the spin density only along the direction that is being tested, so a tilt of the spins away from that direction has no exchange field.", "The finest k-mesh has 31,941 points. The directions' energies are summed on it by tetrahedra, which have no smearing but converge more slowly with the k-mesh. The density, the spin and orbital moments and the elements' shares have a Gaussian smearing of 0.1 eV. The PAW data and the cutoff, of 561 eV, are the defaults of the DFT code."]}, "run_times": {"this_property": ["r²SCAN single point (4 atoms, 1,183 k-points, spin-polarised): 15 s on 4 vCPUs (Intel Xeon).", "NumPy and SciPy, dipolar sum over the spin density: 1 s on 4 vCPUs (Intel Xeon).", "r²SCAN single point with force-theorem magnetic anisotropy, continued from the converged state, 2 runs (4 atoms, 1,183 k-points, spin-polarised): 2.2 min (9,464-point k-mesh for the non-self-consistent bands) and 4.8 min (31,941-point k-mesh for the non-self-consistent bands) on 4 vCPUs (Intel Xeon).", "Together these used 29 vCPU-minutes."]}}